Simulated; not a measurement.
{"series": "Exchange of hydroxide, oxide or water for Cl⁻, and a proton, to give V(V) with n × chloride, at a net charge of −1", "what_changes": "the number of ligands, n", "about": "These values are gathered from the members' own records, and the series may have further members that aren't given here. A pair of members is compared in the methods that have both. The methods disagree on it if two put it in opposite orders, each by more than any stated margin, and it's otherwise too close to tell if one is within that margin. Signs are counted likewise. A percentage is null where the mean size is within the margin. Agreement between methods doesn't show that they're right.", "quantities": [{"quantity": "log₁₀ K of exchange, with 12 outer waters", "methods_and_checks": ["Single points in def2-TZVPD and SMD water, with any CCSD(T) in a local approximation (DLPNO) and near its basis limit, on B3LYP-D4's structures and vibrations of the lowest forms that a learned potential proposed, at 25 °C. Any CCSD(T) has ωB97M-V's outer waters. All methods share their arrangements, which scatter by about 6 kJ/mol a solute, so small differences between members may be chance. We found too few measured constants of this sort to check it. As a rough guide, this is the check of our binding constants. Against 553 binding constants that were measured, or follow from measured constants, ωB97M-V's values with 12 outer waters were 2.5 powers of ten off on average (50% of their mean size), with a mean error of +1.8.", "The local approximation can err more for a metal's oxo ions than for other species. On seven such reactions it was within 0.04 eV of canonical CCSD(T) for four, and off by 1.0, 2.2 and 2.3 powers of ten for the rest, the last being for HMnO₄'s pKa with no outer waters, which it puts at −2.0 against the canonical −4.3 (about 50% off)."], "members": [{"member": "n = 1", "note": "[VO₂(OH)₂]⁻ + Cl⁻ + H⁺ ⇌ [VO₂Cl(OH)]⁻ + H₂O. Its record lists a doubt.", "ωB97M-V": 0.5, "PBE0-D3(BJ)": -0.6, "r²SCAN-D4": -1.1}, {"member": "n = 2", "note": "[VO₂Cl(OH)]⁻ + Cl⁻ + H⁺ ⇌ [VO₂Cl₂]⁻ + H₂O. Its record lists a doubt.", "ωB97M-V": -4.4, "PBE0-D3(BJ)": -4.7, "r²SCAN-D4": -6.5}]}, {"quantity": "log₁₀ K of exchange, with no outer waters", "methods_and_checks": ["Single points in def2-TZVPD and SMD water, with any CCSD(T) in a local approximation (DLPNO) and near its basis limit, on B3LYP-D4's structures and vibrations of the lowest forms that a learned potential proposed, at 25 °C. Each species' form was chosen by ωB97M-V, allowing for outer waters, and so needn't be its lowest without them, or in another method. We found too few measured constants of this sort to check it. As a rough guide, this is the check of our binding constants. Against 553 binding constants that were measured, or follow from measured constants, ωB97M-V's values with no outer waters were 9.3 powers of ten off on average (185% of their mean size), with a mean error of +9.3.", "The local approximation can err more for a metal's oxo ions than for other species. On seven such reactions it was within 0.04 eV of canonical CCSD(T) for four, and off by 1.0, 2.2 and 2.3 powers of ten for the rest, the last being for HMnO₄'s pKa with no outer waters, which it puts at −2.0 against the canonical −4.3 (about 50% off)."], "members": [{"member": "n = 1", "note": "[VO₂(OH)₂]⁻ + Cl⁻ + H⁺ ⇌ [VO₂Cl(OH)]⁻ + H₂O. Its record lists a doubt.", "ωB97M-V": 6.9, "PBE0-D3(BJ)": 10.1, "r²SCAN-D4": 8.9, "LC-ωPBE-D3(BJ)": 10.2}, {"member": "n = 2", "note": "[VO₂Cl(OH)]⁻ + Cl⁻ + H⁺ ⇌ [VO₂Cl₂]⁻ + H₂O. Its record lists a doubt.", "ωB97M-V": 4.5, "PBE0-D3(BJ)": 7.8, "r²SCAN-D4": 6.5, "LC-ωPBE-D3(BJ)": 7.8}]}, {"quantity": "the product's shortest bond from the centre to that ligand, in Å", "methods_and_checks": ["B3LYP-D4 in C-PCM water, with no outer waters. Each species' form was chosen by ωB97M-V, allowing for outer waters, and so needn't be its lowest without them, or in another method."], "members": [{"member": "n = 1", "note": "In [VO₂Cl(OH)]⁻.", "B3LYP-D4": 2.257}, {"member": "n = 2", "note": "In [VO₂Cl₂]⁻.", "B3LYP-D4": 2.233}]}]}